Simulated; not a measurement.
{"formula": "Rb2IrBr2F4", "space_group": "I4/mmm", "property": "effective masses", "method": {"name": "r²SCAN without spin–orbit coupling or phonons, as the bare bands' conductivity masses, averaged over each edge's carriers at 300 K", "program": "The DFT code and BoltzTraP2 26.3.1"}, "notes": ["A carrier's mass is the harmonic mean over directions.", "The distance to the next band is the least at one k-point, among the states within 0.1 eV of the edge.", "A density-of-states mass is that of one band with both spins which would hold as many carriers.", "Spin–orbit coupling on its heavy atoms can change the masses markedly.", "Spin–orbit coupling splits a degenerate valence top, and can make the holes' density-of-states mass lighter.", "The moments are held in their order, which a real crystal may have lost at 300 K. Another order, even of nearly the same energy, can halve or double a heavy mass.", "Values are capped at 50 mₑ. A heavier mass is only rough, and the interpolation's noise can make it far too light.", "Coordinates of k are in the reciprocal axes of the conventional cell.", "The remaining notes are on the crystal's structure and ground state.", "With spin–orbit coupling a gap in r²SCAN is usually too narrow, so it needn't be nearer the real one than the gap without.", "The magnetic orders were compared without spin–orbit coupling, which is strong on Ir, and can change which is lowest.", "r²SCAN can choose the wrong magnetic order, or give one to a crystal that really has none."], "caution": "Some of these results are doubtful; see the notes after them.", "values": {"electron_mass_mₑ": 44, "electron_masses_by_direction_mₑ": {"in the ab plane": 33, "along c": "over 50"}, "electron_density_of_states_mass_mₑ": 11, "effective_density_of_conduction_states_at_300_K_per_cm3": 8.6e+20, "conduction_bottom_at": "zone-boundary point k = (0, 0, 1)", "distance_to_the_next_conduction_band_of_its_spin_eV": 1.64, "distance_to_the_conduction_bottom_of_the_other_spin_eV": 1.29, "hole_mass_mₑ": 2.6, "hole_masses_by_direction_mₑ": {"in the ab plane": 3.4, "along c": 1.8}, "hole_density_of_states_mass_mₑ": 3.3, "effective_density_of_valence_states_at_300_K_per_cm3": 1.5e+20, "valence_top_at": "zone-boundary point k = (0, 0, 1)", "distance_to_the_next_valence_band_of_its_spin_eV": 0.0, "distance_to_the_valence_top_of_the_other_spin_eV": 0.2}, "structure": {"cell": {"a": 6.899, "c": 8.601}, "sites": [["Rb", "4d", 0, 0.5, 0.25], ["Ir", "2a", 0, 0, 0], ["Br", "4e", 0, 0, 0.2888], ["F", "8h", 0.1985, 0.1985, 0]], "relaxed_in": "r²SCAN", "starting_structure": "a calculated one from the Alexandria database"}, "ground_state": {"method": "r²SCAN", "program": "dft", "energy_above_hull_meV_per_atom": 30, "magnetic_order": "ferromagnetic", "kind_of_order_is_decided_in_this_method": false}, "notes_on_the_results": {"notes": ["Electrons, whose edge lies at the zone-boundary point k = (0, 0, 1): 33.0 mₑ in the ab plane and 130 along c, with a harmonic mean of 43.8. Their density-of-states mass, that of one band with both spins which would hold as many carriers as all their valleys do, is 10.5 mₑ. At the edge's own wavevector, the next band of its spin lies 1.64 eV higher. Among the states within 0.1 eV of the edge, that vertical distance is no smaller. The other spin's edge lies about 1.29 eV higher.", "Two bands of one spin meet at the valence top, to within 5 meV.", "The gap of these bands, 0.56 eV, is well under HSE06's, 1.92, so their edges may be other states than the real ones, or have other shapes.", "The remaining notes are on the crystal's structure and ground state.", "The magnetic order is undecided, since the lowest states are too close to rank with confidence.", "The gap depends on the order: in r²SCAN and on the same k-points, another state, with opposed spins and no net moment, has a gap that is 0.06 eV wider.", "Without a U, the gap in r²SCAN of a compound with moments on an open d shell can be several times too narrow."], "on_the_method": {"known_error": "We have no test on magnets or on bands as narrow as its electrons', whose masses depend strongly on the functional, and whose real carriers often hop as small polarons."}}, "run_times": {"this_property": ["r²SCAN single point with band energies, 5 runs (9 atoms, 192 k-points, spin-polarised): from 12 s (bands at 40 k-points) to 35 s (bands at 320 k-points) on 16 vCPUs (Intel Xeon), summing to 1.8 min.", "BoltzTraP2, band interpolation and Boltzmann transport (9 atoms, 5 bands, 249 irreducible k-points): 4 s on 4 vCPUs (AMD EPYC).", "Together these used 29 vCPU-minutes."]}}